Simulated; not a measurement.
{"formula": "Mg2Zn2Ga3", "space_group": "C2/m", "property": "plasma frequency and Fermi velocity", "method": {"name": "r²SCAN", "program": "The DFT code and BoltzTraP2 26.3.1", "known_error": "In our tests on 28 metals, its plasma frequencies missed the measured ones by 13% in the median and were mostly too high, most of all in the magnets Fe and FeSn, at 1.7 and 2.6 times the measured."}, "notes": ["BoltzTraP2 interpolated the bands from 3784 irreducible k-points. The sums over the Fermi surface are at 300 K, without spin–orbit coupling. The plasma frequency is Drude's, unscreened. All electrons are taken to have one mean free path λ, which isn't calculated. Correlations that make electrons heavier are left out."], "values": {"plasma_frequency_eV": 7.95, "rms_fermi_velocity_1e5_m_per_s": 11.7, "resistivity_times_mean_free_path_1e-16_ohm_m2": 9.53, "lowest_plasma_frequency_eV": 5.81, "highest_plasma_frequency_eV": 8.91, "resistivity_times_mean_free_path_along_best_axis_1e-16_ohm_m2": 7.7, "resistivity_times_mean_free_path_along_worst_axis_1e-16_ohm_m2": 16.3}, "structure": {"cell": {"a": 9.766, "b": 3.923, "c": 6.548, "beta": 95.92}, "sites": [["Mg", "4i", 0.3712, 0, 0.6617], ["Zn", "4i", 0.0859, 0, 0.6484], ["Ga", "2a", 0, 0, 0], ["Ga", "4i", 0.3081, 0, 0.1295]], "relaxed_in": "r²SCAN", "starting_structure": "a calculated one from the Alexandria database"}, "ground_state": {"method": "r²SCAN", "program": "dft", "energy_above_hull_meV_per_atom": 104, "magnetic_order": "none"}, "notes_on_the_results": {"notes": ["The plasma frequency is 8.91 eV at 5° from [101], 8.74 along b and 5.81 at 17° from [10−1], with a root mean square of 7.95. On their own k-mesh, these sums have 0.32 states per eV and atom at the Fermi level.", "The resistivity times λ is 7.70 × 10⁻¹⁶ Ω m² at 6° from [101], 8.10 along b and 16.3 at 16° from [10−1], with a harmonic mean of 9.53."]}, "run_times": {"this_property": ["r²SCAN single point with band energies, 8 runs (7 atoms, 360 k-points): from 8 s (bands at 320 k-points) to 24 s (bands at 1,892 k-points) on 16 vCPUs (AMD EPYC), summing to 1.8 min.", "BoltzTraP2, band interpolation and Boltzmann transport, 3 runs (7 atoms): from 14 s (5 bands, 164 irreducible k-points) to 16 s (6 bands, 1,214 irreducible k-points) on 4 vCPUs (AMD EPYC), summing to 46 s.", "BoltzTraP2, band interpolation and Boltzmann transport (7 atoms, 6 bands, 3,784 irreducible k-points): 49 s on 32 vCPUs (AMD EPYC).", "Together these used 58 vCPU-minutes."]}}